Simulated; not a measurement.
{"formula": "Zr3C2Sb", "space_group": "P6_3/mmc", "property": "optical response and colour of a metal", "method": {"name": "r²SCAN", "program": "dft", "known_error": "In our tests on 21 metals, its reflectance near 633 nm missed the measured one by 4 percentage points in the median, but by 19 to 28 in copper, TiN and AuAl₂, and in an earlier test by 38 in VN."}, "notes": ["The spectrum is that of independent particles, without local fields or spin–orbit coupling. The free electrons' damping isn't calculated, but taken as 0.1 eV. The transitions between bands are smeared by 0.1 eV, and their lifetimes, which would smooth peaks and dips, are left out.", "A reflectance is a flat surface's at normal incidence, and the colour is that of its mirror reflection in daylight. They and ε are means over polarisations. The film is free-standing and has that mean ε, and the sunlight is AM1.5G. The sphere is far smaller than the wavelength, and a value for a range is a mean over photon energy.", "The lowest plasmon is taken as the first energy at which ε₁ rises through zero with an ε₂ under 2, or under 5 if that zero is sharp. The strongest peak of energy loss can lie far higher. Over 8 eV ε₁ often grazes zero, so the plasmon can be many eV wide, and another zero could have counted. Its energy hasn't been tested against measurement."], "structure": {"cell": {"a": 3.41, "c": 19.455}, "sites": [["Zr", "2a", 0, 0, 0], ["Zr", "4f", "1/3", "2/3", 0.1313], ["C", "4f", "1/3", "2/3", 0.5717], ["Sb", "2b", 0, 0, 0.25]], "relaxed_in": "r²SCAN", "starting_structure": "a calculated one from the Open Quantum Materials Database"}, "values": {"unscreened_plasma_energy_of_free_electrons_eV": 4.7, "least_unscreened_plasma_energy_over_polarisations_eV": 3.07, "polarisation_of_plasmon_and_onset": "across c", "lowest_plasmon_eV": 18.9, "interband_onset_eV": null, "reflectance_percent": {"450 nm": 43, "550 nm": 49, "633 nm": 60, "650 nm": 60}, "permittivity_at_633_nm": {"ε1": -6.1, "ε2": 18}, "interband_ε2": {"0.5 eV": 60, "0.75 eV": 41, "1 eV": 31, "1.25 eV": 25, "1.5 eV": 22, "2 eV": 16, "3 eV": 11, "5 eV": 9.0}, "plasmonic_quality_−ε1/ε2_at_633_nm": 0.35, "colour_CIELAB": {"L*": 77, "a*": 6, "b*": 9, "C*": 11}, "sunlight_absorbed_by_an_opaque_piece_percent": 42, "daylight_through_a_10_nm_film_percent": 34, "width_of_hyperbolic_range_eV": 0.0, "absorption_of_a_small_sphere_in_water_um2_per_um3": {"400 to 700 nm": 19, "700 to 1350 nm": 5.4}, "mean_interband_ε2_from_800_to_2500_nm": 34}, "ground_state": {"method": "r²SCAN", "program": "dft", "energy_above_hull_meV_per_atom": 0, "magnetic_order": "none"}, "notes_on_the_results": {"notes": ["The free electrons' plasma energy is 4.70 eV (5.3 across c and 3.1 along c). The plasmon is given for light polarised across c, where the crystal conducts best. That polarisation's ε₁ first rises through zero at 2.61 eV, but with an ε₂ of 10 that is too damped to count as a plasmon. The lowest zero that is sharp, or has little loss, is the plasmon at 18.90 eV.", "For light polarised across c, the ε₂ of the transitions between bands is already over 1 at 0.3 eV, the lowest energy that is looked at, so no onset is given. A clear window, in which it stays under 1 just above the plasmon, is looked for only where the plasmon lies under 5 eV.", "At 633 nm, depending on the polarisation, it reflects 62% across c and 56% along c, a contrast of 6 points.", "The absorption of a small sphere of it in water has no strong, clear peak between 0.5 and 5 eV, but rises to 50 μm² per μm³ by 5 eV. The sphere's plasmon needs ε₁ near −3.5 and a small ε₂.", "From 4.13 eV to 4.91 eV, ε₁ is negative for one polarisation and positive for another, and that is the widest of several such stretches. But to count as hyperbolic it has to be larger in size than ε₂ in both, and no such range is 0.05 eV wide. Within that stretch it comes nearest at 4.72 eV, where ε is −0.93 + 8.6i across c and 2.6 + 13i along c."]}, "run_times": {"this_property": ["r²SCAN single point with independent-particle optics (12 atoms, 507 k-points, 150 bands, k·p interpolation between the k-points): 94 s on 4 vCPUs (AMD EPYC)."]}}